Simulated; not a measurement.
{"formula": "Ge", "space_group": "P4_32_12", "property": "electronic permittivity and Born charges", "method": {"name": "HSE06 perturbation theory, with the ions held, on the structure from r²SCAN", "program": "dft", "known_error": "In our tests of HSE06 on 19 crystals without moments, the electronic permittivity was typically 2% from the measured one, and at worst 35% too low."}, "notes": ["The structure's stability wasn't tested in HSE06.", "The remaining notes are on the crystal's structure and ground state.", "The measured crystal that matches it was made under high pressure, and may be only metastable at normal pressure.", "A real form can lie above another if it is made at high pressure or temperature. DFT can also misrank two forms, as r²SCAN puts rutile above anatase, and hcp Co above bcc."], "caution": "Some of these results are doubtful; see the notes after them.", "values": {"electronic_permittivity": null, "refractive_index": null, "principal_refractive_indices": null, "birefringence": null, "reflectance_below_the_gap": null, "electronic_polarisability_Å3_per_formula_unit": null, "electronic_permittivity_tensor": null, "born_charges_e": null}, "structure": {"cell": {"a": 5.948, "c": 7.09}, "sites": [["Ge", "4a", 0.0846, 0.0846, 0], ["Ge", "8b", 0.1272, 0.6692, 0.9944]], "relaxed_in": "r²SCAN", "starting_structure": "a measured one from the Crystallography Open Database"}, "ground_state": {"method": "r²SCAN", "program": "dft", "energy_above_hull_meV_per_atom": 177, "magnetic_order": "none"}, "notes_on_the_results": {"notes": ["The numbers that follow are only as calculated, and are too unsure to count as results. The response to a field didn't converge with the k-points of our usual mesh, and no finer one was run. The DFT code puts the error of ε∞ at 2.2.", "Electronic permittivity ε∞, with the ions held: 26.35 in the plane of a and b and 20.98 along c, with a mean of 24.56. Well below the gap and above the vibrations, the mean gives a refractive index of 4.956, and the birefringence is 0.553, with the lower index for a field along c.", "Born charges in e, as means over directions: Ge1 +0.06 (principal values −0.90, +0.46 and +0.63), Ge2 −0.03 (principal values −0.62, −0.07 and +0.60).", "Where the gap without exact exchange is narrow or closed, as it is here, HSE06's electronic permittivity can be far off.", "The remaining notes are on the crystal's structure and ground state.", "Another structure of this formula, a measured one (COD 9011999) in space group Fd-3m, lies 176 meV per atom below the crystal.", "At its size, the gap in r²SCAN is typically 20 to 40% too narrow, by our tests, and can be under half the real one."]}, "run_times": {"this_property": ["HSE06 single point (12 atoms, 36 k-points): 15 s on 16 vCPUs (AMD EPYC).", "HSE06 DFPT permittivity and Born charges with their ground state (12 atoms, 36 k-points, 800-point k-mesh for the field's response in a reduced basis, 3×3×3 k-mesh for the exact exchange in that response): 25 min on 32 vCPUs (AMD EPYC).", "Together these used 13 vCPU-hours."]}}